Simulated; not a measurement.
{"formula": "Fe2ScOsO8", "space_group": "Cmmm", "property": "magnetic ground state among collinear orders", "method": {"name": "r²SCAN+U (U = 2.5 eV on Fe)", "program": "dft", "known_error": "On oxides and halides with a U in our tests, it told rightly whether a magnet has a net moment or is an antiferromagnet in 158 of 184, missed measured ordered moments by 0.3 μB on average, and gave an order to 10 of 11 that really have none. Its competing phases and elements may have used any of our builds. Put on one zero, their energies agreed within 0.13 meV per atom in nine of ten, but about one magnetic run in fifty ended in another state."}, "notes": ["The moments are spins alone, and a site's is that within a sphere whose radius is about 0.4 of its atom's shortest bond. That holds only a third to three quarters of a 4d or 5d ion's spin.", "The values with spin–orbit coupling rest on a further run, with no atom moved and the spins started along c. All the others leave it out.", "The magnetic orders were compared without spin–orbit coupling, which is strong on Os, and can change which is lowest."], "caution": "Some of these results are doubtful; see the notes after them.", "values": {"magnetic_order": "antiferromagnetic", "kind_of_order_is_decided_in_this_method": true, "net_moment_μB_per_formula_unit": 0.0, "site_moments_μB": {"Fe": [3.86, -3.86], "Os": [0.37, -0.37]}, "with_spin_orbit": {"sizes_of_spin_moments_μB": {"Fe": 3.86, "Os": 0.36}}, "without_it_on_the_same_k_points": {"sizes_of_spin_moments_μB": {"Fe": 3.86, "Os": 0.37}}, "list_of_orders": [{"order": "the ground state's order (spins opposed in all of the Fe–Fe pairs at 2.95 Å, none at 3.20 Å and all at 4.63 Å)", "energy_meV_per_magnetic_atom": -28}, {"order": "spins opposed in all of the Fe–Fe pairs at 2.95 Å, none at 3.20 Å and none at 4.63 Å", "energy_meV_per_magnetic_atom": -20}, {"order": "spins opposed in none of the Fe–Fe pairs at 2.95 Å, none at 3.20 Å and all at 4.63 Å", "energy_meV_per_magnetic_atom": -14.7}, {"order": "parallel spins on Fe with Os opposed", "energy_meV_per_magnetic_atom": 0}]}, "structure": {"cell": {"a": 6.52, "b": 6.558, "c": 6.152}, "sites": [["Fe", "4k", 0, 0, 0.2391], ["Sc", "2b", 0.5, 0, 0], ["Os", "2c", 0.5, 0, 0.5], ["O", "4g", 0.1908, 0, 0], ["O", "4h", 0.2154, 0, 0.5], ["O", "8n", 0, 0.3029, 0.2745]], "relaxed_in": "r²SCAN+U (U = 2.5 eV on Fe)", "starting_structure": "a calculated one, made by putting other elements into a structure from the Materials Project or the Crystallography Open Database and relaxing it with the learned potential PET-OMat"}, "ground_state": {"method": "r²SCAN+U", "program": "dft", "energy_above_hull_meV_per_atom": 63}, "notes_on_the_results": {"notes": ["By their coarse meshes of k-points, the list's energies can be several meV off.", "Spins are opposed in all of the Fe–Fe pairs at 2.94 Å and in none at 3.21 Å.", "This is the lowest state found from 15 collinear starts. The list's distances and energies, per Fe, are from rougher runs with fewer k-points, on the structure relaxed from parallel spins. With the two compared states relaxed and with the full k-points, this state lies 30 meV per Fe below the state whose large Fe spins are parallel. The list leaves out further states, from +42 up. In the list, the state at 0 is a metal.", "The electrons with a U may settle in several states, and this is the lowest that a search found in this cell. A run that starts from free atoms' orbitals, with high parallel spins, ends instead in a metal. That lies 22 meV per atom above the lowest state that a search of the orbitals finds, with both on a starting guess that a learned potential had relaxed and DFT hadn't.", "The crystal has moments on Os, which has no U, and in our tests on such compounds the gap in r²SCAN+U was typically a third of HSE06's."]}}